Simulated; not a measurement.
{"formula": "C12H9ClN4Pt", "space_group": "C2/c", "property": "effective masses", "method": {"name": "r²SCAN+rVV10 without spin–orbit coupling or phonons, as the bare bands' conductivity masses, averaged over each edge's carriers at 300 K", "program": "The DFT code and BoltzTraP2 26.3.1"}, "notes": ["A carrier's mass is the harmonic mean over directions.", "The distance to the next band is the least at one k-point, among the states within 0.1 eV of the edge.", "A density-of-states mass gives the effective density of states at 300 K, and can lie under the conductivity mass where a band isn't parabolic.", "Spin–orbit coupling on its heavy atoms can change the masses markedly.", "Values are capped at 50 mₑ. A heavier mass is only rough, and the interpolation's noise can make it far too light.", "Coordinates of k are in the reciprocal axes of the conventional cell.", "The remaining notes are on the crystal's structure and ground state.", "In a crystal of molecules, the gap in r²SCAN+rVV10 was typically 35 to 45% narrower than by G₀W₀ in our tests.", "With spin–orbit coupling a gap in r²SCAN+rVV10 is usually too narrow, so it needn't be nearer the real one than the gap without."], "values": {"electron_mass_mₑ": 4.0, "electron_masses_by_direction_mₑ": {"at 3° from the normal to the bc plane": 1.9, "at 3° from c": 5.0, "along b": "over 50"}, "electron_density_of_states_mass_mₑ": 5.8, "effective_density_of_conduction_states_at_300_K_per_cm3": 3.5e+20, "conduction_bottom_at": "zone-boundary point k = (0, 1, 0)", "distance_to_the_next_conduction_band_eV": 0.13, "hole_mass_mₑ": 29, "hole_masses_by_direction_mₑ": {"at 5° from c": 18, "at 5° from the normal to the bc plane": 30, "along b": "over 50"}, "hole_density_of_states_mass_mₑ": 13, "effective_density_of_valence_states_at_300_K_per_cm3": 1.1e+21, "valence_top_at": "zone-boundary point k = (0, 1, 0)", "distance_to_the_next_valence_band_eV": 0.0}, "structure": {"cell": {"a": 10.36, "b": 14.709, "c": 7.618, "beta": 100.35}, "sites": [["Pt", "4e", 0, 0.1102, 0.25], ["C", "4e", 0, 0.7944, 0.25], ["C", "4e", 0, 0.9807, 0.25], ["C", "8f", 0.1032, 0.0658, 0.699], ["C", "8f", 0.1046, 0.1602, 0.6958], ["C", "8f", 0.1397, 0.4319, 0.931], ["C", "8f", 0.1885, 0.4827, 0.4045], ["C", "8f", 0.2315, 0.3702, 0.8865], ["N", "8f", 0.1695, 0.0856, 0.1649], ["N", "8f", 0.1967, 0.0056, 0.6525], ["H", "4e", 0, 0.7209, 0.25], ["H", "8f", 0.0511, 0.4152, 0.9792], ["H", "8f", 0.1506, 0.4151, 0.4175], ["H", "8f", 0.1834, 0.1976, 0.6523], ["H", "8f", 0.2322, 0.297, 0.8883], ["Cl", "4e", 0, 0.2753, 0.25]], "relaxed_in": "r²SCAN+rVV10", "starting_structure": "a measured one from the Crystallography Open Database"}, "ground_state": {"method": "r²SCAN+rVV10", "program": "dft", "energy_above_hull_meV_per_atom": 281, "magnetic_order": "none"}, "notes_on_the_results": {"notes": ["Electrons, whose edge lies at the zone-boundary point k = (0, 1, 0): 1.87 mₑ at 3° from the normal to the bc plane, 5.04 at 3° from c and 54 along b, with a harmonic mean of 3.99. Their density-of-states mass, with all bands and valleys, is 5.76 mₑ. At the edge's own wavevector, the next band lies 0.38 eV higher. Among the states within 0.1 eV of the edge, that vertical distance falls to about 0.13 eV.", "Holes, whose edge lies at the zone-boundary point k = (0, 1, 0): 17.5 mₑ at 5° from c, 30.4 at 5° from the normal to the bc plane and 68 along b, with a harmonic mean of 28.7. Their density-of-states mass, with all bands and valleys, is 12.6 mₑ. At the edge's own wavevector, the next band lies 0.07 eV lower. Among the states within 0.1 eV of the edge, that vertical distance falls to zero."], "on_the_method": {"known_error": "We have no test on crystals of molecules or on bands as narrow as its electrons' and holes', whose masses depend strongly on the functional, and whose real carriers often hop as small polarons."}}, "run_times": {"this_property": ["r²SCAN+rVV10 single point with band energies, 5 runs (54 atoms, 24 k-points): from 25 s (bands at 33 k-points) to 91 s (bands at 320 k-points) on 16 vCPUs (Intel Xeon), summing to 4.9 min.", "BoltzTraP2, band interpolation and Boltzmann transport (54 atoms, 8 bands, 401 irreducible k-points): 4 s on 4 vCPUs (AMD EPYC).", "Together these used 78 vCPU-minutes."]}}